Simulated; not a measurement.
{"formula": "KCd4As3", "space_group": "R-3m", "property": "orbital make-up of the electronic states", "method": {"name": "r²SCAN+rVV10, with Löwdin's projections of the states", "program": "our DFT code", "known_error": "In our tests on 61 crystals, our DFT code and VASP agreed within 0.05 eV on a centre and 1 point on a share nine times in ten, but another choice of orbitals often changes a share by 10 to 60% of itself, and typically moves a centre by 0.1 eV, or by 0.3 for an early metal's d and 0.7 for a metal's p."}, "notes": ["Our DFT code projects the states on free atoms' orbitals, made orthogonal by Löwdin's method, and our own script averages over energy, so counts and shares are approximate.", "A shell's centre is the mean energy of the middle 80% of its filled states, over all its element's atoms, and its marks are the means around their 10% and 90% points. Its count includes its share of the bonds, so a formally empty shell has one too.", "In our tests against measurement (in arXiv:1505.05245 and arXiv:2007.11150), r²SCAN put the d states of Zn and Cd 1.6 to 3.2 eV too high.", "Energies are from the Fermi level, and states are counted down to −17 eV. A shell may have gaps between its marks, so its centre is a mean and needn't be a level. Weight in a distant band can pull a mark far out, and the centre too.", "Densities of states are of both spins, and are converged to about 5%, except beside narrow peaks and in dips. Those at the Fermi level are averaged over about 0.1 eV, so beside a steep edge they take in its tail.", "The empty d shell of K isn't projected on, though those of Ca, Sr and Ba are. So the other atoms' figures take in part of that weight, and can read up to about a fifth higher than they would beside one of those three.", "The rest of the states lies in shells that aren't named, such as most elements' outer s, or in no orbital, as between the atoms. Most metals' empty p shells aren't projected on, so their neighbours' counts and shares take in part of that weight."], "caution": "The crystal's structure or ground state is in some doubt; see the notes after the results.", "structure": {"cell": {"a": 4.474, "c": 35.752}, "sites": [["K", "3a", 0, 0, 0], ["Cd", "6c", 0, 0, 0.1987], ["Cd", "6c", 0, 0, 0.4107], ["As", "3b", 0, 0, 0.5], ["As", "6c", 0, 0, 0.2728]], "relaxed_in": "r²SCAN+rVV10", "starting_structure": "a measured one from the Crystallography Open Database"}, "values": {"filled_shells": {"K 3p": {"electrons_per_atom": 6.0, "centre_eV": -14.4, "lower_mark_eV": -14.5, "upper_mark_eV": -14.4}, "Cd 4d": {"electrons_per_atom": 10.0, "centre_eV": -9.01, "lower_mark_eV": -9.5, "upper_mark_eV": -8.5}, "As 4s": {"electrons_per_atom": 1.8, "centre_eV": -10.75, "lower_mark_eV": -11.7, "upper_mark_eV": -6.2}, "As 4p": {"electrons_per_atom": 4.6, "centre_eV": -2.44, "lower_mark_eV": -5.4, "upper_mark_eV": -0.8}}, "states_at_the_fermi_level_per_eV_per_atom": 0.01, "mean_states_per_eV_per_atom_in_ranges_from_the_fermi_level": {"−1.5 to 0 eV": 0.39, "−0.3 to 0 eV": 0.058, "0 to 0.3 eV": 0.005, "0 to 1.5 eV": 0.11}, "shares_at_the_fermi_level_percent": {"As 4p": 88, "Cd 4d": 5, "As 4s": 1, "the rest": 6}, "states_at_the_fermi_level_per_eV_per_atom_of_its_element": {"Cd 4d": 0.001, "As 4s": 0.0, "As 4p": 0.024}}, "ground_state": {"method": "r²SCAN+rVV10", "program": "our DFT code", "energy_above_hull_meV_per_atom": 0, "magnetic_order": "none"}, "notes_on_the_results": {"notes": ["Within 1.5 eV of the Fermi level the density of states, per eV and atom and averaged over about 0.1 eV, is highest (0.68) at −1.15 eV. It stays above half of that from −2.83 to −0.63 eV, which reaches beyond those 1.5 eV. Within 1.5 eV of the Fermi level it is lowest (0.004) at +0.10 eV.", "The remaining notes are on the crystal's structure and ground state.", "Learned potentials relaxed some other structures of this formula and put them higher, and DFT didn't calculate them, so one may still be lower.", "The ground state's bands, in r²SCAN+rVV10, touch or overlap only slightly, and that functional can close a real gap."]}, "run_times": {"this_property": ["Our DFT code, r²SCAN+rVV10 single point with density of states (8 atoms, 9×9×9 k-mesh, 17×17×17 k-mesh for the density of states): 33 s on 16 vCPUs (AMD EPYC)."]}}